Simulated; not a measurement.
{"formula": "Ba2CaIrO6", "space_group": "Fm-3m", "property": "infrared spectrum", "method": {"name": "PBEsol+U (U = 2.5 eV on Ir), from the harmonic vibrations at Γ and the Born charges", "program": "dft", "known_error": "In our tests of r²SCAN on 200 measured infrared and Raman lines of 41 crystals, half of the frequencies were within 1.6% and nine in ten within 7%, soft ones worst, but no intensity was compared with a measurement; none of those tests was in PBEsol+U."}, "notes": ["By symmetry, the optical modes are A1g + Eg + 2T2g, seen in Raman spectra alone; 4T1u, seen in infrared spectra alone; and T1g + T2u, seen in neither.", "The magnetic order has less symmetry than the atoms, and the modes are averaged over its domains, so any splitting that it causes is left out.", "The lines are at their harmonic, transverse frequencies, and a negative one is imaginary. Stability away from Γ wasn't calculated. Intensities are areas, averaged over directions and for a mole of the formula as it's written. A relative one has the largest as 100, and is null where symmetry forbids the line. Only the main shares of the kinetic energy are given. A line with no motion named may still stretch bonds.", "The values leave out spin–orbit coupling.", "The remaining notes are on the crystal's structure and ground state.", "The magnetic orders were compared without spin–orbit coupling, which is strong on Ir, and can change which is lowest.", "r²SCAN can choose the wrong magnetic order, or give one to a crystal that really has none."], "caution": "The crystal's structure or ground state is in some doubt; see the notes after the results.", "values": {"infrared_active_lines": 4, "strongest_line_cm-1": null, "as_calculated_for_the_unstable_structure": {"strongest_line_cm-1": 626, "its_intensity_km_per_mol": 5459, "total_intensity_km_per_mol": 9834, "highest_polar_longitudinal_frequency_cm-1": 701, "lines": [{"frequency_cm-1": -59, "symmetry": "T1g", "relative_intensity": null, "raman_active": false, "kinetic_energy": "O 100%", "motion": "turns IrO₆ groups"}, {"frequency_cm-1": 91, "symmetry": "T1u", "relative_intensity": 16, "raman_active": false, "kinetic_energy": "Ba 54%, Ir 27%, O 17%"}, {"frequency_cm-1": 92, "symmetry": "T2g", "relative_intensity": null, "raman_active": true, "kinetic_energy": "Ba 100%"}, {"frequency_cm-1": 243, "symmetry": "T2u", "relative_intensity": null, "raman_active": false, "kinetic_energy": "O 100%", "motion": "bends IrO₆ groups"}, {"frequency_cm-1": 271, "symmetry": "T1u", "relative_intensity": 43, "raman_active": false, "kinetic_energy": "Ca 76%, O 23%"}, {"frequency_cm-1": 332, "symmetry": "T1u", "relative_intensity": 21, "raman_active": false, "kinetic_energy": "O 52%, Ir 34%", "motion": "bends IrO₆ groups"}, {"frequency_cm-1": 351, "symmetry": "T2g", "relative_intensity": null, "raman_active": true, "kinetic_energy": "O 100%", "motion": "bends IrO₆ groups"}, {"frequency_cm-1": 598, "symmetry": "Eg", "relative_intensity": null, "raman_active": true, "kinetic_energy": "O 100%", "motion": "stretches Ir–O antisymmetrically"}, {"frequency_cm-1": 626, "symmetry": "T1u", "relative_intensity": 100, "raman_active": false, "kinetic_energy": "O 92%", "motion": "stretches Ir–O antisymmetrically"}, {"frequency_cm-1": 771, "symmetry": "A1g", "relative_intensity": null, "raman_active": true, "kinetic_energy": "O 100%", "motion": "stretches Ir–O symmetrically"}]}}, "structure": {"cell": {"a": 8.37}, "sites": [["Ba", "8c", 0.25, 0.25, 0.25], ["Ca", "4a", 0, 0, 0], ["Ir", "4b", 0.5, 0.5, 0.5], ["O", "24e", 0.2698, 0, 0]], "relaxed_in": "r²SCAN", "starting_structure": "a measured one from the Crystallography Open Database"}, "ground_state": {"method": "r²SCAN", "program": "dft", "energy_above_hull_meV_per_atom": 0, "magnetic_order": "antiferromagnetic"}, "notes_on_the_results": {"notes": ["Perturbation theory here doesn't take r²SCAN with spin, so the crystal was relaxed again in PBEsol+U, with a U of 2.5 eV on Ir. These results are for that crystal, and the structure that is given is the one from which it began. The new cell is 2.2% smaller, and its gap on the k-mesh is 0.32 eV.", "No line or strength counts as a value, since the structure is unstable.", "The Born charges, as means over directions and each element's atoms, are 2.78 for Ba, 3.73 for Ca, 5.68 for Ir and −2.50 for O. A flat surface's strongest phonon polariton, at which the permittivity is −1, lies at 692 cm⁻¹.", "An imaginary frequency means that in PBEsol+U the crystal would distort along that vibration. Moving the atoms along the vibration at 59i cm⁻¹ would lower the space group to I4/m, R-3 or C2/m, or further, depending on how its components are combined.", "The remaining notes are on the crystal's structure and ground state.", "Without a U, the gap in r²SCAN of a compound with moments on an open d shell can be several times too narrow."]}, "run_times": {"this_property": ["PBEsol+U single point, 13 runs (20 atoms, spin-polarised): from 9 s (36 k-points) to 24 s (150 k-points) on 4 vCPUs (AMD EPYC), summing to 3.4 min.", "PBEsol+U single point (20 atoms, 256 k-points, spin-polarised): 34 s on 16 vCPUs (Intel Xeon).", "PBEsol+U search for the lowest filling of the orbitals, 2 runs (20 atoms, 8 k-points, spin-polarised, light settings): 3 to 7 s each on 4 vCPUs (AMD EPYC).", "PBEsol+U relaxation (20 atoms, 64 k-points, spin-polarised, 5 steps): 28 s on 16 vCPUs (AMD EPYC).", "PBEsol+U single point with band energies, 2 runs (20 atoms, 150 k-points, spin-polarised): 17 s (bands at 12 k-points) and 45 s (bands at 68 k-points) on 16 vCPUs (AMD EPYC).", "PBEsol+U DFPT Γ-point phonons, permittivity and Born charges with their ground state (20 atoms, 150 k-points, 600-point k-mesh for the field's response in a reduced basis, spin-polarised): 35 min on 16 vCPUs (AMD EPYC).", "Together these used 10 vCPU-hours."]}}